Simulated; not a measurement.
{"formula": "Cu2InGaO4", "space_group": "P-3m1", "property": "Raman spectrum", "method": {"name": "harmonic modes at Γ, from force constants, Born charges and Raman tensors by perturbation theory in r²SCAN, with Placzek's formula for a powder's areas at 532 nm and 300 K, off resonance", "program": "Our DFT code, with our own scripts for the modes, their symmetries and their areas", "known_error": "In our tests on 40 insulators, half of 110 measured Raman lines were met within 1.4%, and nine in ten within 7%; the line of largest area was the one that is measured strongest in 8 of 10 crystals (whose spectra we took from memory), and no efficiency was set against a measured one."}, "notes": ["Strongest means of largest area. Widths aren't calculated, and a narrow line may stand taller.", "Only a few kinds of bond are examined in naming a mode's motion, so it may also stretch others.", "The remaining notes are on the crystal's structure and ground state.", "r²SCAN binds monovalent Cu in oxides too weakly against divalent Cu and the metal, by about 0.1 eV for each Cu atom in our test against measurement. So it makes Cu₂O unstable against CuO and Cu, though the real one is stable.", "r²SCAN puts Cu's and Ag's filled d levels too high, so such a compound's gap is typically 0.8 to 1.5 eV too narrow, and can close."], "caution": "Some of these results are doubtful; see the notes after them.", "values": {"lines_allowed_by_symmetry": 6, "strongest_line_cm-1": 693, "strongest_line_percent_of_area": 40, "strongest_line_efficiency_1e-9_per_cm_per_sr": 33, "total_efficiency_1e-9_per_cm_per_sr": 84, "lines": [{"frequency_cm-1": 104, "symmetry": "Eg", "area_percent_of_strongest": 14, "kinetic_energy_and_motion": "Cu 98%"}, {"frequency_cm-1": 241, "symmetry": "A1g", "area_percent_of_strongest": 26, "kinetic_energy_and_motion": "Cu 86%"}, {"frequency_cm-1": 351, "symmetry": "Eg", "area_percent_of_strongest": 23, "kinetic_energy_and_motion": "O 100%"}, {"frequency_cm-1": 381, "symmetry": "Eg", "area_percent_of_strongest": 24, "kinetic_energy_and_motion": "O 99%"}, {"frequency_cm-1": 693, "symmetry": "A1g", "area_percent_of_strongest": 100, "kinetic_energy_and_motion": "O 100%; stretches Cu–O"}, {"frequency_cm-1": 739, "symmetry": "A1g", "area_percent_of_strongest": 65, "kinetic_energy_and_motion": "O 87%; stretches Cu–O"}], "optical_modes_by_where_symmetry_allows_them": {"Raman": "3A1g + 3Eg", "infrared": "4A2u + 4Eu"}, "mean_electronic_permittivity": 5.23}, "structure": {"cell": {"a": 3.132, "c": 11.548}, "sites": [["Cu", "2d", "1/3", "2/3", 0.2584], ["In", "1a", 0, 0, 0], ["Ga", "1b", 0, 0, 0.5], ["O", "2d", "1/3", "2/3", 0.0992], ["O", "2d", "1/3", "2/3", 0.4177]], "relaxed_in": "r²SCAN", "starting_structure": "a calculated one from the Open Quantum Materials Database"}, "ground_state": {"method": "r²SCAN", "program": "our DFT code", "energy_above_hull_meV_per_atom": 66, "magnetic_order": "none"}, "repeats": [{"of": "the Raman spectrum", "report": ["The force constants were calculated again, by displacements in VASP with r²SCAN, on the first calculation's structure, with no atom relaxed again. The highest mode lies at 750 cm⁻¹. The line at 693 cm⁻¹ moves to 701. The strengths weren't repeated, so the choice of the strongest line is the first calculation's. They would be compared in PBEsol, whose gap here is under the 1 eV that VASP's permittivity needs to settle.", "A value that rests on strengths which weren't repeated (here the scattering efficiency of the strongest Raman line above 50 cm⁻¹; the scattering efficiency of all the Raman lines above 50 cm⁻¹, longitudinal ones aside; the share of the strongest Raman line in the spectrum's area) isn't checked by this."], "run_times": {"this_calculation": ["Our DFT code, PBEsol DFPT Raman tensors and χ⁽²⁾ with their ground state (8 atoms, 128 k-points, 576-point k-mesh for the density and further k-points of its own for the field's response): 31 s on 16 vCPUs (AMD EPYC)."]}}], "notes_on_the_results": {"notes": ["The line at 739 cm⁻¹ is 65% as strong as the strongest, so the calculation's error could make them change places.", "In the vibration at 693 cm⁻¹, with the largest move of an atom taken as 0.1 Å, the first-order changes of length include +0.09 to +0.10 Å for Cu–O (1.84 Å long), −0.04 Å for Ga–O (2.04 Å long) and −0.05 Å for In–O (2.14 Å long).", "For the three strongest lines, the sites with at least 15% of the kinetic energy are: O1 (54%) and O2 (46%) in the A1g line at 693 cm⁻¹; O2 (48%) and O1 (39%) in the A1g line at 739 cm⁻¹; Cu (86%) in the A1g line at 241 cm⁻¹. An element's sites are numbered in the structure's order.", "With a least direct gap of only 1.50 eV in r²SCAN, the Raman strengths are rough, and in our test a gap of 1.2 eV gave ZnO the wrong strongest line. They grow fast as a gap narrows, so any error in the gap shows in them, and a laser of 2.33 eV that is near the real gap, or above it, gives other strengths, by resonance.", "A separate calculation of its harmonic spectrum, by frozen waves, found no imaginary mode at its own wavevectors."]}, "run_times": {"this_property": ["Our DFT code, r²SCAN DFPT Γ-point phonons, permittivity and Born charges with their ground state (8 atoms, 225 k-points, further k-points of its own for the field's response): 33 s on 16 vCPUs (AMD EPYC).", "Our DFT code, r²SCAN DFPT Raman tensors and χ⁽²⁾ with their ground state (8 atoms, 128 k-points, 300-point k-mesh for the density and further k-points of its own for the field's response): 50 s on 16 vCPUs (AMD EPYC).", "Together these used 22 vCPU-minutes."]}}